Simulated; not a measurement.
{"material": "amorphous B₅₈Si₃₀Y₁₂ oxide", "family": "silicate glasses and oxynitrides", "design": {"base": "B", "second": "Si", "second_percent": 30, "third": "Y", "third_percent": 12, "fourth": null, "fourth_percent": 0, "nitrogen": 0}, "nominal_atomic_percent": {"B": 21.89, "O": 62.26, "Si": 11.32, "Y": 4.53}, "method": "One cell of this glass, which learned potentials quenched from the melt and DFT then relaxed. One cell's values scatter about the glass's. Springs kept the hot anions from pairing. So fast a quench leaves more disorder than a real glass has, and the composition may really crystallise or unmix. VASP then calculated the cells in r²SCAN+rVV10 at one k-point, without spin. A cell counts as relaxed if no force is over 0.15 eV/Å. A learned potential proposes how the ions follow a strain or a field, and directions in which it slides are pinned. That can leave one cell's modulus a fifth too high. The moduli are Voigt's averages, an upper bound. Neighbours are counted within 1.32 times the cation's usual distance to its three nearest anions, and their means are over the cations. The mean bond length averages each kind of bond's median. The formation energy is from the elements' crystals and molecules, whose runs had their own cutoff and k-meshes, with no correction. The electrons' responses are plain r²SCAN's. The spectrum is of independent electrons on a finer mesh, with the empty bands raised by HSE06's shift. Tauc's line is fitted where α is 30,000 to 200,000 per cm, and no gap is given where it ends well below the cells' lowest transitions. The index is at 633 nm, from ε∞ in a finite field, with that spectrum's dispersion.", "check_against_measurements": {"summary": "Against measurements on dense films and bulk glasses of oxides and oxynitrides, this method's mean error, and its root-mean-square error in a change, were: density 1% low and 5% (45 cases); Young's modulus 18% low and 21% (29 cases); index 1% high and 3% (34 cases); dielectric constant κ 3% low and 37% (76 cases); Tauc gap 13% low and 23% (31 cases, and 1 with no value). Over amorphous materials of all sorts, they were 1% high and 2% for 50 bond lengths, and 1% high and 13% for 53 coordination numbers. No formation energy or thermal conductivity was compared.", "properties": {"density": {"bar": "met", "least_change_taken_as_resolved": "12%"}, "Young's modulus": {"bar": "missed, with an error in a change of 21% (23% among films), against a bar of 11% and 64% for predicting no change", "least_change_taken_as_resolved": "26%"}, "refractive index": {"bar": "missed, with an error in a change of 4.1% among films, against a bar of 3.5% and 19% for predicting no change", "least_change_taken_as_resolved": "7%"}, "dielectric constant κ": {"bar": "missed, with an error in a change of 37% (45% among films), against a bar of 15% and 90% for predicting no change", "least_change_taken_as_resolved": "57%"}, "Tauc gap": {"bar": "missed, with an error in a change of 23%, against a bar of 9% and 39% for predicting no change", "least_change_taken_as_resolved": "26%"}, "mean bond length": {"bar": "missed, with an error in a change of 2.7% among films, against a bar of 2% and 22% for predicting no change", "least_change_taken_as_resolved": "4%"}, "mean coordination number": {"bar": "missed, with an error in a change of 13% (15% among films), against a bar of 10% and 69% for predicting no change", "least_change_taken_as_resolved": "17%"}}}, "atoms_in_the_cell": {"B": 22, "O": 63, "Si": 12, "Y": 4}, "density_g_per_cm3": 2.563, "youngs_modulus_gpa": 51.665, "mean_coordination": 3.605, "mean_bond_length_angstrom": 1.601, "formation_energy_ev_per_atom": -2.806, "static_dielectric_constant": 5.672, "refractive_index": 1.563, "tauc_gap_ev": 7.16, "bulk_modulus_gpa": 40.7, "shear_modulus_gpa": 20.05, "electronic_dielectric_constant": 2.412, "hse06_gap_between_levels_at_gamma_ev": 6.32, "failures": [], "structure_from_the_learned_potential": {"cubic_cell_side_angstrom": 10.756, "positions_angstrom": {"B": [[1.88, 4.47, 0.007], [10.749, 6.212, 8.856], [2.192, 3.176, 8.874], [9.243, 4.297, 8.159], [0.917, 10.496, 3.05], [3.855, 6.58, 8.207], [5.647, 4.912, 8.131], [1.641, 3.688, 6.467], [1.464, 1.341, 6.508], [0.204, 7.27, 6.54], [7.312, 4.391, 6.455], [9.441, 10.709, 5.146], [4.897, 10.238, 5.944], [2.447, 1.239, 4.312], [5.216, 10.133, 8.311], [10.718, 10.339, 0.548], [6.847, 4.485, 1.528], [1.376, 5.331, 4.483], [6.62, 2.707, 8.041], [9.318, 7.232, 4.811], [0.424, 8.75, 4.725], [3.806, 3.0, 3.432]], "O": [[4.709, 0.463, 8.949], [9.584, 0.308, 8.477], [1.288, 9.37, 3.757], [4.442, 9.373, 4.879], [0.546, 6.821, 9.987], [6.302, 5.262, 7.007], [5.882, 3.644, 8.708], [9.664, 7.074, 6.128], [6.239, 9.394, 8.832], [10.331, 9.849, 5.408], [3.257, 4.57, 10.721], [6.43, 10.491, 0.489], [9.455, 7.188, 1.49], [2.778, 2.086, 9.437], [1.074, 8.037, 5.8], [1.314, 3.907, 9.653], [9.784, 9.439, 0.115], [2.128, 8.429, 0.408], [5.517, 0.61, 5.693], [6.933, 2.941, 6.724], [3.344, 3.373, 2.16], [1.17, 4.813, 1.105], [1.688, 4.84, 5.736], [4.67, 9.677, 7.156], [0.999, 9.171, 8.774], [3.387, 0.02, 0.367], [7.334, 4.412, 4.998], [4.801, 8.518, 0.064], [5.912, 10.545, 3.081], [1.221, 0.777, 7.723], [2.17, 6.267, 3.87], [8.787, 1.456, 10.675], [10.262, 7.86, 4.0], [8.133, 6.864, 4.326], [7.483, 8.127, 0.025], [3.037, 7.321, 9.06], [4.778, 5.736, 8.788], [7.57, 1.437, 2.237], [2.688, 2.697, 4.234], [3.726, 6.69, 6.901], [5.527, 4.687, 1.231], [2.432, 3.59, 7.596], [9.815, 5.269, 8.965], [9.391, 2.991, 8.597], [2.299, 0.739, 5.638], [0.599, 6.682, 7.706], [1.164, 1.008, 3.515], [8.58, 0.815, 4.923], [5.571, 6.33, 4.102], [0.266, 10.37, 1.872], [7.435, 5.099, 2.567], [0.621, 0.357, 10.386], [7.562, 3.612, 0.751], [8.172, 9.514, 2.162], [4.754, 2.284, 0.271], [8.599, 4.64, 7.045], [5.072, 3.017, 3.748], [0.889, 2.579, 6.154], [3.478, 0.649, 3.509], [0.299, 4.927, 3.742], [3.788, 9.05, 2.379], [9.814, 2.717, 1.992], [7.174, 1.601, 8.636]], "Si": [[1.682, 7.945, 9.601], [3.93, 1.21, 10.134], [7.024, 5.71, 4.028], [8.751, 8.493, 0.991], [8.741, 1.586, 9.06], [3.531, 9.21, 0.773], [7.065, 10.672, 1.961], [6.262, 9.095, 10.409], [4.396, 10.134, 3.432], [4.304, 3.736, 0.857], [8.501, 2.381, 1.213], [0.395, 10.69, 8.808]], "Y": [[6.712, 2.063, 4.675], [3.845, 7.166, 4.95], [0.595, 6.685, 2.152], [0.949, 3.161, 2.651]]}}, "structure_relaxed_by_dft": {"cubic_cell_side_angstrom": 10.789, "positions_angstrom": {"B": [[1.884, 4.485, 0.009], [0.013, 6.226, 8.876], [2.211, 3.187, 8.902], [9.27, 4.302, 8.179], [0.933, 10.527, 3.054], [3.848, 6.591, 8.23], [5.622, 4.889, 8.148], [1.658, 3.705, 6.488], [1.472, 1.349, 6.532], [0.228, 7.302, 6.568], [7.323, 4.391, 6.482], [9.455, 10.734, 5.16], [4.9, 10.276, 5.962], [2.444, 1.249, 4.321], [5.246, 10.169, 8.336], [10.758, 10.376, 0.549], [6.863, 4.497, 1.533], [1.396, 5.346, 4.495], [6.626, 2.686, 8.06], [9.374, 7.241, 4.83], [0.442, 8.785, 4.737], [3.81, 3.006, 3.439]], "O": [[4.724, 0.47, 8.961], [9.617, 0.309, 8.507], [1.308, 9.405, 3.77], [4.427, 9.421, 4.891], [0.554, 6.842, 10.013], [6.296, 5.246, 7.036], [5.861, 3.614, 8.72], [9.72, 7.094, 6.152], [6.271, 9.44, 8.874], [10.363, 9.888, 5.401], [3.263, 4.581, 10.766], [6.436, 10.529, 0.504], [9.505, 7.246, 1.506], [2.796, 2.097, 9.467], [1.09, 8.078, 5.823], [1.327, 3.913, 9.685], [9.798, 9.498, 0.123], [2.141, 8.465, 0.395], [5.514, 0.622, 5.704], [6.955, 2.93, 6.746], [3.353, 3.358, 2.154], [1.173, 4.826, 1.112], [1.703, 4.856, 5.749], [4.708, 9.704, 7.174], [0.999, 9.206, 8.809], [3.4, 0.023, 0.346], [7.347, 4.417, 5.019], [4.815, 8.551, 0.057], [5.922, 10.59, 3.098], [1.222, 0.786, 7.748], [2.198, 6.277, 3.873], [8.816, 1.466, 10.707], [10.315, 7.881, 4.019], [8.199, 6.846, 4.339], [7.503, 8.169, 0.058], [3.044, 7.344, 9.088], [4.751, 5.715, 8.806], [7.583, 1.45, 2.238], [2.686, 2.711, 4.241], [3.724, 6.716, 6.921], [5.541, 4.688, 1.229], [2.445, 3.607, 7.621], [9.879, 5.272, 8.967], [9.41, 2.995, 8.618], [2.3, 0.746, 5.65], [0.627, 6.717, 7.733], [1.162, 1.015, 3.518], [8.583, 0.802, 4.947], [5.614, 6.375, 4.154], [0.301, 10.381, 1.868], [7.435, 5.112, 2.584], [0.628, 0.364, 10.414], [7.598, 3.63, 0.763], [8.196, 9.566, 2.181], [4.776, 2.289, 0.264], [8.6, 4.658, 7.082], [5.076, 3.032, 3.769], [0.902, 2.594, 6.184], [3.481, 0.665, 3.515], [0.311, 4.949, 3.753], [3.801, 9.105, 2.372], [9.841, 2.711, 2.008], [7.199, 1.594, 8.668]], "Si": [[1.69, 7.974, 9.627], [3.953, 1.216, 10.153], [7.058, 5.722, 4.052], [8.781, 8.544, 1.009], [8.769, 1.587, 9.09], [3.542, 9.247, 0.764], [7.077, 10.714, 1.976], [6.282, 9.129, 10.452], [4.4, 10.182, 3.442], [4.316, 3.738, 0.855], [8.524, 2.385, 1.216], [0.4, 10.73, 8.835]], "Y": [[6.719, 2.069, 4.694], [3.861, 7.193, 4.972], [0.593, 6.693, 2.167], [0.941, 3.175, 2.652]]}}, "run_times": ["melt and quench on the learned potential PET-MAD-S 1.6 (with VASP's single points, to correct its pressure), 6 runs (98 to 101 atoms): 5,765 to 7,572 s each on 4 vCPUs (AMD EPYC).", "r²SCAN+rVV10 relaxation in VASP, 6 runs (98 to 101 atoms): 328 to 1,060 s each on 16 vCPUs (AMD EPYC).", "r²SCAN response to a field in VASP, 4 runs (98 to 101 atoms): 791 to 2,033 s each on 16 vCPUs (AMD EPYC, Intel Xeon).", "r²SCAN response to a field in VASP (again, by damped steps, as the Born charges had missed their sum rule) (98 atoms): 1,911 s on 16 vCPUs (AMD EPYC).", "r²SCAN+rVV10 force constants in VASP, 4 runs (98 to 101 atoms): 435 to 807 s each on 16 vCPUs (AMD EPYC, Intel Xeon).", "r²SCAN+rVV10 elastic constants in VASP, 6 runs (98 to 101 atoms): 617 to 922 s each on 16 vCPUs (AMD EPYC, Intel Xeon).", "HSE06 levels in VASP, 4 runs (98 to 101 atoms): 100 to 200 s each on 16 vCPUs (AMD EPYC, Intel Xeon).", "r²SCAN optical spectrum in VASP, 4 runs (98 to 101 atoms): 315 to 744 s each on 16 vCPUs (AMD EPYC, Intel Xeon)."]}